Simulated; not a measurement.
{"formula": "MnRuGe4", "space_group": "I4/mcm", "property": "plasma frequency and Fermi velocity", "method": {"name": "r²SCAN", "program": "The DFT code and BoltzTraP2 26.3.1", "known_error": "In our tests on 28 metals, its plasma frequencies missed the measured ones by 13% in the median and were mostly too high, most of all in the magnets Fe and FeSn, at 1.7 and 2.6 times the measured."}, "notes": ["BoltzTraP2 interpolated the bands from 1098 irreducible k-points. The sums over the Fermi surface are at 300 K, without spin–orbit coupling. The plasma frequency is Drude's, unscreened. All electrons are taken to have one mean free path λ, which isn't calculated. Correlations that make electrons heavier are left out.", "These are the figures of the magnetic order that is given, and can change much with that order.", "The remaining notes are on the crystal's structure and ground state.", "r²SCAN can give a metal moments that are too large, or that the real one lacks, and can choose the wrong order."], "structure": {"cell": {"a": 6.093, "c": 10.413}, "sites": [["Mn", "4c", 0, 0, 0], ["Ru", "4a", 0, 0, 0.25], ["Ge", "16l", 0.1481, 0.6481, 0.1355]], "relaxed_in": "r²SCAN", "starting_structure": "a calculated one from the Alexandria database"}, "values": {"plasma_frequency_eV": 1.89, "rms_fermi_velocity_1e5_m_per_s": 5.08, "resistivity_times_mean_free_path_1e-16_ohm_m2": 77.1, "lowest_plasma_frequency_eV": 1.55, "highest_plasma_frequency_eV": 2.43, "resistivity_times_mean_free_path_along_best_axis_1e-16_ohm_m2": 50.4, "resistivity_times_mean_free_path_along_worst_axis_1e-16_ohm_m2": 105}, "ground_state": {"method": "r²SCAN", "program": "dft", "energy_above_hull_meV_per_atom": 59, "magnetic_order": "antiferromagnetic"}, "notes_on_the_results": {"notes": ["The plasma frequency is 1.55 eV in the ab plane and 2.43 along c, with a root mean square of 1.89. On their own k-mesh, these sums have 0.085 states per eV and atom at the Fermi level.", "The resistivity times λ is 105 × 10⁻¹⁶ Ω m² in the ab plane and 50.4 along c, with a harmonic mean of 77.1."]}, "run_times": {"this_property": ["r²SCAN single point with band energies, 8 runs (12 atoms, 432 k-points, spin-polarised): from 14 s (bands at 67 k-points) to 73 s (bands at 320 k-points) on 16 vCPUs, summing to 6.0 min.", "BoltzTraP2, band interpolation and Boltzmann transport, 4 runs (12 atoms): from 5 s (8 bands, 67 irreducible k-points) to 8 s (10 bands, 1,098 irreducible k-points) on 4 vCPUs (AMD EPYC), summing to 26 s.", "Together these used 98 vCPU-minutes."]}}